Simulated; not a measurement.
{"formula": "SrCaPtAu", "space_group": "F-43m", "property": "plasma frequency and Fermi velocity", "method": {"name": "r²SCAN", "program": "The DFT code and BoltzTraP2 26.3.1", "known_error": "In our tests on 28 metals, its plasma frequencies missed the measured ones by 13% in the median and were mostly too high, most of all in the magnets Fe and FeSn, at 1.7 and 2.6 times the measured."}, "notes": ["BoltzTraP2 interpolated the bands from 195 irreducible k-points. The sums over the Fermi surface are at 300 K, without spin–orbit coupling. The plasma frequency is Drude's, unscreened. All electrons are taken to have one mean free path λ, which isn't calculated. Correlations that make electrons heavier are left out."], "structure": {"cell": {"a": 7.277}, "sites": [["Sr", "4a", 0, 0, 0], ["Ca", "4b", 0.5, 0.5, 0.5], ["Pt", "4c", 0.25, 0.25, 0.25], ["Au", "4d", 0.75, 0.75, 0.75]], "relaxed_in": "r²SCAN", "starting_structure": "a calculated one from the Alexandria database"}, "values": {"plasma_frequency_eV": 5.48, "rms_fermi_velocity_1e5_m_per_s": 7.25, "resistivity_times_mean_free_path_1e-16_ohm_m2": 13.2}, "ground_state": {"method": "r²SCAN", "program": "dft", "energy_above_hull_meV_per_atom": 81, "magnetic_order": "none"}, "notes_on_the_results": {"notes": ["On their own k-mesh, these sums have 0.53 states per eV and atom at the Fermi level."]}, "run_times": {"this_property": ["r²SCAN single point with band energies, 5 runs (4 atoms, 8×8×8 k-mesh): from 5 s (bands at 35 k-points) to 17 s (bands at 84 k-points) on 4 vCPUs, summing to 53 s.", "BoltzTraP2, band interpolation and Boltzmann transport, 3 runs (4 atoms, 3 bands): from 8 s (84 irreducible k-points) to 9 s (35 irreducible k-points) on 4 vCPUs (Intel Xeon), summing to 25 s.", "Together these used 5.2 vCPU-minutes."]}}